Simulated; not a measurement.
{"material": "C2/m TaAs₂(20-1) on Pm-3m ScPt₃(110)", "family": "joints between two conductors", "design": {"substrate": "ScPt3", "film": "TaAs2", "fit": 1}, "method": "One abrupt interface between two stoichiometric slabs in vacuum, at 0 K, with the film strained to the substrate. Indices are on the axes of each space group's standard setting. Each crystal was relaxed beforehand in r²SCAN+rVV10 in VASP. The learned potential PET-MAD ranked its faces and endings, and with D3 chose the arrangement, and but for magnetic metals and some other magnets set the film's thinning and inner displacements and each slab's far face, which DFT holds as they are. r²SCAN+rVV10 in our DFT code (PAW, 480 eV, dipole correction) relaxed up to 6 Å on each side of the interface, and the same atoms of each slab alone, for up to three pairs of endings. The values are those of the pair with the highest work of separation less the cost of its two cuts, which is the potential's less what the bare slabs gain in DFT.", "check_against_measurements": {"summary": "The works were compared with published values for 30 pairs. The 6 pairs of solid elements, whose values rest on estimated surface energies, were 0.27 J/m² off (root mean square), but the 24 of a metal on a carbide, nitride or boride, mostly measured as liquid drops and then raised by 28% (the median by which the solid metals' calculated surface energies exceed their liquids' measured surface tensions), were 1.3 J/m² too high on average, and their differences hardly beat predicting none (1.15 against 1.26 J/m²). The work functions of 41 faces, nearly all of elements, were 0.31 eV off, and 0.11 eV too low on average. Works between other compounds, and the distance, are unchecked. About a fifth of the library was added after this comparison: most of its magnets, ordered alloys and semimetals, every crystal of over 24 atoms, and those with Pr, Nd or a noble gas.", "properties": {"work of separation": {"bar": "missed, with an error in a change of 1.18 J/m², against a bar of 0.45 and 1.44 for predicting no change", "least_change_taken_as_resolved": "1.45 J/m²"}, "contact potential": {"bar": "missed, with an error in a change of 0.41 eV, against a bar of 0.30 and 0.82 for predicting no change", "least_change_taken_as_resolved": "0.45 eV"}}}, "warnings": ["Nothing tests how far the two crystals would react in time, or whether this interface could be grown. Other faces, endings or oxygen contents can give very different values."], "caution": "Some of these results are doubtful; see the notes after them.", "substrate": {"formula": "ScPt3", "space_group": "Pm-3m", "lattice_lengths_A": [3.973, 3.973, 3.973], "face": "(110)", "cells_in_the_ending": 1, "outer_planes_before_relaxing": "Pt₂, ScPt at 1.4 Å, Pt₂ at 2.8 Å", "on_the_relaxed_bare_face": "each element's outermost atom lies at a depth of 0.0 Å for Pt and 1.2 Å for Sc", "bare_work_function_eV": 4.83}, "film": {"formula": "TaAs2", "space_group": "C2/m", "lattice_lengths_A": [9.348, 3.406, 7.78], "face": "(20-1)", "cells_in_the_ending": 1, "outer_planes_before_relaxing": "As₂, Ta at 0.8 Å, Ta at 1.9 Å, As₂ at 2.6 Å", "on_the_relaxed_bare_face": "each element's outermost atom lies at a depth of 0.0 Å for As and 0.8 Å for Ta", "note": "The lattice lengths are the unstrained crystal's, and the bare levels the strained film's.", "bare_work_function_eV": 5.38}, "fit": "5 cells of TaAs₂(20-1) on 5 of ScPt₃(110), with [1-12] along [1-11], in 111.6 Å² and 190 atoms; the film is strained by −0.2% and −3.4% in the plane and +1.0% along its normal", "values": {"work_of_separation_J_per_m2": 3.15, "shortest_distance_across_A": 2.31, "contact_potential_eV": 0.56}, "standard_errors": {}, "definitions": {"work_of_separation_J_per_m2": "The energy to part the interface into two relaxed slabs, with the film still strained.", "shortest_distance_across_A": "The shortest distance between an atom of the substrate and one of the film.", "contact_potential_eV": "The film's work function less the substrate's, on the bare faces that join."}, "search": ["the learned potential PET-MAD, with D3's dispersion, relaxed 32 placings of 2 pairs of endings, and has a work of separation of 3.38 J/m² for this one", "ScPt₃ ends, before relaxing and in one cell of its face, in Pt₂, ScPt at 1.4 Å, Pt₂ at 2.8 Å", "TaAs₂ ends, before relaxing and in one cell of its face, in As₂, Ta at 0.8 Å, Ta at 1.9 Å, As₂ at 2.6 Å"], "other_endings": ["in the same DFT with ScPt₃ ending in ScPt, Pt₂ at 1.4 Å, ScPt at 2.8 Å, which ranks 0.91 J/m² behind: contact potential +1.67 eV and work of separation 2.25 J/m², with a bare work function of 3.71 eV for ScPt₃ and As–Pt nearest across (its joined cell's furthest atom, of As, moved 1.22 Å; less sure, for a rearranged joined cell)"], "bonding": "shortest distance across 2.31 Å (As–Pt, the film's atom first); contacts within 1.17 times their covalent radii and 0.7 Å of both atoms' shortest: As–Pt 14.3 per nm² at 2.31–2.94 Å, Ta–Pt 3.6 per nm² at 2.74–3.11 Å, As–Sc 1.8 per nm² at 3.12–3.22 Å", "structure": {"cell_A": [[3.973, 5.619, 0.0], [-11.92, 11.239, 0.0], [0.0, 0.0, 40.32]], "symbols": "Sc Pt Pt Pt Sc Pt Pt Pt Sc Pt Pt Pt Sc Pt Pt Pt Sc Pt Pt Pt Sc Pt Pt Pt Sc Pt Pt Pt Sc Pt Pt Pt Sc Pt Pt Pt Sc Pt Pt Pt Sc Pt Pt Pt Sc Pt Pt Pt Sc Pt Pt Pt Sc Pt Pt Pt Sc Pt Pt Pt Sc Pt Pt Pt Sc Pt Pt Pt Sc Pt Pt Pt Sc Pt Pt Pt Sc Pt Pt Pt Sc Pt Pt Pt Sc Pt Pt Pt Sc Pt Pt Pt Sc Pt Pt Pt Sc Pt Pt Pt As As Ta Ta As As As As Ta Ta As As As As Ta Ta As As As As Ta Ta As As As As Ta Ta As As As As Ta Ta As As As As Ta Ta As As As As Ta Ta As As As As Ta Ta As As As As Ta Ta As As As As Ta Ta As As As As Ta Ta As As As As Ta Ta As As As As Ta Ta As As As As Ta Ta As As", "substrate_atoms": 100, "positions_from_the_learned_potential_A": [[-7.95, 14.05, 6.92], [-7.94, 11.24, 7.02], [-9.93, 9.81, 8.14], [-5.96, 12.66, 8.14], [-7.95, 11.24, 9.66], [-7.95, 14.05, 9.6], [-5.96, 12.65, 11.04], [-9.93, 9.83, 11.04], [-7.95, 14.05, 12.43], [-7.95, 11.24, 12.43], [-9.93, 9.83, 13.83], [-5.96, 12.64, 13.83], [-7.95, 11.24, 15.23], [-7.94, 14.05, 15.22], [-5.96, 12.66, 16.62], [-9.93, 9.84, 16.59], [-7.92, 14.03, 18.03], [-7.93, 11.29, 18.0], [-9.88, 9.93, 19.34], [-5.93, 12.66, 19.47], [-3.97, 8.43, 6.92], [-3.97, 5.62, 7.02], [-1.99, 9.81, 8.14], [-1.99, 7.04, 8.14], [-3.98, 5.62, 9.66], [-3.97, 8.43, 9.6], [-1.99, 7.03, 11.04], [-1.99, 9.83, 11.04], [-3.97, 8.43, 12.43], [-3.97, 5.62, 12.43], [-1.99, 9.83, 13.83], [-1.99, 7.02, 13.83], [-3.98, 5.62, 15.27], [-3.97, 8.42, 15.25], [-1.98, 7.02, 16.65], [-1.99, 9.82, 16.66], [-3.99, 8.4, 18.09], [-4.0, 5.61, 18.04], [-1.99, 9.87, 19.45], [-1.99, 6.99, 19.4], [-7.95, 8.43, 6.92], [-3.97, 11.24, 7.02], [-5.96, 9.81, 8.14], [-5.96, 7.04, 8.14], [-3.98, 11.24, 9.66], [-7.95, 8.43, 9.6], [-5.96, 7.03, 11.04], [-5.96, 9.83, 11.04], [-7.95, 8.43, 12.43], [-3.97, 11.24, 12.43], [-5.96, 9.83, 13.83], [-5.96, 7.02, 13.83], [-3.96, 11.23, 15.24], [-7.95, 8.42, 15.22], [-5.97, 7.03, 16.65], [-5.98, 9.83, 16.57], [-7.98, 8.44, 18.01], [-4.0, 11.24, 17.98], [-5.96, 9.82, 19.22], [-6.11, 6.94, 19.46], [-0.0, 2.81, 6.92], [-7.94, 16.86, 7.02], [1.99, 4.19, 8.14], [-9.93, 12.66, 8.14], [3.97, 5.62, 9.66], [0.0, 2.81, 9.6], [-9.93, 12.65, 11.04], [1.99, 4.21, 11.04], [-0.0, 2.81, 12.43], [-0.0, 0.0, 12.43], [1.99, 4.21, 13.83], [-9.93, 12.64, 13.83], [0.0, 0.01, 15.21], [-0.01, 2.82, 15.23], [-9.92, 12.65, 16.59], [2.0, 4.2, 16.59], [0.03, 2.82, 18.05], [-7.94, 16.85, 17.93], [2.03, 4.18, 19.31], [-9.96, 12.62, 19.37], [-0.0, 8.43, 6.92], [0.0, 5.62, 7.02], [-1.99, 4.19, 8.14], [1.99, 7.04, 8.14], [-0.0, 5.62, 9.66], [0.0, 8.43, 9.6], [1.99, 7.03, 11.04], [-1.99, 4.21, 11.04], [0.0, 8.43, 12.43], [-0.0, 5.62, 12.43], [-1.99, 4.21, 13.83], [1.99, 7.02, 13.83], [-0.01, 5.62, 15.25], [-0.0, 8.43, 15.25], [1.98, 7.03, 16.61], [-2.0, 4.2, 16.65], [0.02, 8.41, 18.12], [0.03, 5.62, 18.02], [-1.93, 4.18, 19.41], [2.09, 6.93, 19.38], [0.07, 0.67, 33.4], [-9.18, 14.02, 33.23], [1.78, 5.09, 32.5], [-9.94, 12.16, 31.44], [1.04, 3.26, 30.8], [3.67, 5.3, 30.57], [-10.05, 11.93, 28.71], [1.31, 3.85, 28.49], [3.57, 5.08, 27.88], [0.58, 2.01, 26.75], [-9.09, 14.47, 26.14], [2.27, 6.4, 25.92], [0.48, 1.76, 24.02], [-8.82, 15.04, 23.78], [2.16, 6.18, 23.23], [-9.56, 13.22, 22.05], [1.34, 4.33, 21.56], [0.08, 0.93, 21.13], [0.86, 7.41, 33.4], [-0.44, 3.91, 33.23], [-1.4, 6.22, 32.5], [-1.2, 2.05, 31.44], [-2.14, 4.39, 30.8], [0.49, 6.42, 30.57], [-1.31, 1.81, 28.71], [-1.87, 4.97, 28.49], [0.39, 6.2, 27.88], [-2.6, 3.13, 26.75], [-0.35, 4.36, 26.14], [-0.91, 7.51, 25.94], [-2.72, 2.93, 24.06], [-0.09, 4.94, 23.86], [-1.0, 7.28, 23.26], [-0.9, 3.15, 22.12], [-1.82, 5.51, 21.45], [0.84, 7.54, 21.34], [-2.32, 8.53, 33.4], [-3.61, 5.03, 33.23], [-4.58, 7.34, 32.5], [-0.41, 8.79, 31.44], [-5.32, 5.51, 30.8], [-2.68, 7.55, 30.57], [-0.52, 8.56, 28.71], [-5.05, 6.09, 28.49], [-2.79, 7.32, 27.88], [-1.81, 9.87, 26.75], [-3.52, 5.48, 26.14], [-4.09, 8.63, 25.95], [-1.89, 9.66, 24.07], [-3.26, 6.05, 23.85], [-4.16, 8.42, 23.28], [-4.03, 4.26, 22.08], [-4.82, 6.63, 21.46], [-2.33, 8.49, 21.36], [-5.5, 9.66, 33.4], [-2.82, 11.77, 33.23], [-7.76, 8.46, 32.5], [-3.59, 9.91, 31.44], [-4.52, 12.26, 30.8], [-5.86, 8.67, 30.57], [-3.7, 9.68, 28.71], [-4.25, 12.84, 28.49], [-5.97, 8.45, 27.88], [-4.99, 11.0, 26.75], [-6.7, 6.61, 26.14], [-7.26, 9.77, 25.91], [-5.09, 10.79, 24.06], [-6.44, 7.18, 23.8], [-7.39, 9.51, 23.19], [-3.13, 10.95, 22.09], [-7.99, 7.62, 21.06], [-5.41, 9.77, 21.47], [-8.67, 10.78, 33.4], [-6.0, 12.9, 33.23], [-6.96, 15.21, 32.5], [-6.77, 11.04, 31.44], [-7.7, 13.38, 30.8], [-9.04, 9.79, 30.57], [-6.88, 10.8, 28.71], [-7.43, 13.96, 28.49], [-9.15, 9.57, 27.88], [-8.17, 12.12, 26.75], [-5.91, 13.35, 26.14], [-10.44, 10.89, 25.9], [-8.29, 11.87, 24.02], [-5.67, 13.93, 23.79], [-10.57, 10.64, 23.13], [-6.38, 12.09, 22.12], [-7.31, 14.39, 21.1], [-8.65, 10.86, 21.28]], "relaxed_positions_A": [[-7.95, 14.05, 6.92], [-7.94, 11.24, 7.02], [-9.93, 9.81, 8.14], [-5.96, 12.66, 8.14], [-7.95, 11.24, 9.66], [-7.95, 14.05, 9.6], [-5.96, 12.65, 11.04], [-9.93, 9.83, 11.04], [-7.95, 14.05, 12.43], [-7.95, 11.24, 12.43], [-9.93, 9.83, 13.83], [-5.96, 12.64, 13.83], [-7.95, 11.24, 15.23], [-7.94, 14.05, 15.23], [-5.96, 12.66, 16.62], [-9.94, 9.84, 16.61], [-7.93, 14.04, 18.05], [-7.94, 11.3, 18.01], [-9.86, 9.92, 19.37], [-5.94, 12.66, 19.46], [-3.97, 8.43, 6.92], [-3.97, 5.62, 7.02], [-1.99, 9.81, 8.14], [-1.99, 7.04, 8.14], [-3.98, 5.62, 9.66], [-3.97, 8.43, 9.6], [-1.99, 7.03, 11.04], [-1.99, 9.83, 11.04], [-3.97, 8.43, 12.43], [-3.97, 5.62, 12.43], [-1.99, 9.83, 13.83], [-1.99, 7.02, 13.83], [-3.98, 5.62, 15.26], [-3.98, 8.42, 15.26], [-1.99, 7.03, 16.66], [-2.0, 9.82, 16.67], [-4.0, 8.41, 18.1], [-4.0, 5.62, 18.04], [-2.02, 9.88, 19.45], [-1.99, 6.98, 19.43], [-7.95, 8.43, 6.92], [-3.97, 11.24, 7.02], [-5.96, 9.81, 8.14], [-5.96, 7.04, 8.14], [-3.98, 11.24, 9.66], [-7.95, 8.43, 9.6], [-5.96, 7.03, 11.04], [-5.96, 9.83, 11.04], [-7.95, 8.43, 12.43], [-3.97, 11.24, 12.43], [-5.96, 9.83, 13.83], [-5.96, 7.02, 13.83], [-3.96, 11.23, 15.24], [-7.95, 8.42, 15.22], [-5.98, 7.03, 16.66], [-5.98, 9.84, 16.58], [-7.98, 8.44, 18.01], [-4.03, 11.25, 17.99], [-5.99, 9.82, 19.25], [-6.11, 6.94, 19.46], [-0.0, 2.81, 6.92], [-7.94, 16.86, 7.02], [1.99, 4.19, 8.14], [-9.93, 12.66, 8.14], [3.97, 5.62, 9.66], [0.0, 2.81, 9.6], [-9.93, 12.65, 11.04], [1.99, 4.21, 11.04], [0.0, 2.81, 12.43], [0.0, 0.0, 12.43], [1.99, 4.21, 13.83], [-9.93, 12.64, 13.83], [-0.0, 0.01, 15.21], [-0.01, 2.82, 15.24], [-9.93, 12.65, 16.6], [2.0, 4.21, 16.6], [0.03, 2.8, 18.07], [-7.94, 16.84, 17.92], [1.99, 4.18, 19.3], [-9.96, 12.61, 19.39], [-0.0, 8.43, 6.92], [0.0, 5.62, 7.02], [-1.99, 4.19, 8.14], [1.99, 7.04, 8.14], [-0.0, 5.62, 9.66], [0.0, 8.43, 9.6], [1.99, 7.03, 11.04], [-1.99, 4.21, 11.04], [0.0, 8.43, 12.43], [0.0, 5.62, 12.43], [-1.99, 4.21, 13.83], [1.99, 7.02, 13.83], [-0.02, 5.62, 15.24], [-0.01, 8.42, 15.25], [1.97, 7.02, 16.62], [-2.01, 4.2, 16.66], [0.01, 8.41, 18.1], [0.0, 5.61, 18.01], [-1.95, 4.15, 19.42], [2.09, 6.91, 19.38], [0.11, 0.67, 33.44], [-9.13, 14.03, 33.27], [1.82, 5.1, 32.54], [-9.9, 12.17, 31.48], [1.08, 3.27, 30.84], [3.72, 5.3, 30.61], [-10.01, 11.93, 28.75], [1.35, 3.85, 28.54], [3.61, 5.08, 27.92], [0.62, 2.01, 26.8], [-9.04, 14.48, 26.18], [2.31, 6.39, 25.97], [0.52, 1.78, 24.05], [-8.79, 15.05, 23.81], [2.21, 6.19, 23.27], [-9.54, 13.22, 22.07], [1.42, 4.34, 21.57], [0.11, 0.9, 21.19], [0.91, 7.42, 33.44], [-0.39, 3.91, 33.27], [-1.36, 6.22, 32.54], [-1.16, 2.05, 31.48], [-2.1, 4.39, 30.84], [0.54, 6.43, 30.61], [-1.27, 1.82, 28.75], [-1.83, 4.97, 28.54], [0.43, 6.21, 27.92], [-2.56, 3.13, 26.8], [-0.3, 4.36, 26.18], [-0.87, 7.51, 25.99], [-2.65, 2.95, 24.08], [-0.04, 4.94, 23.89], [-0.95, 7.29, 23.3], [-0.83, 3.15, 22.14], [-1.76, 5.5, 21.45], [0.9, 7.54, 21.36], [-2.27, 8.54, 33.44], [-3.57, 5.04, 33.27], [-4.54, 7.34, 32.54], [-0.36, 8.8, 31.48], [-5.27, 5.52, 30.84], [-2.64, 7.55, 30.61], [-0.47, 8.56, 28.75], [-5.0, 6.1, 28.54], [-2.75, 7.33, 27.92], [-1.77, 9.88, 26.8], [-3.48, 5.49, 26.18], [-4.04, 8.63, 25.99], [-1.86, 9.68, 24.08], [-3.21, 6.06, 23.88], [-4.12, 8.41, 23.31], [-3.97, 4.25, 22.12], [-4.79, 6.6, 21.46], [-2.28, 8.5, 21.37], [-5.45, 9.66, 33.44], [-2.78, 11.78, 33.27], [-7.71, 8.47, 32.54], [-3.54, 9.92, 31.48], [-4.48, 12.26, 30.84], [-5.82, 8.68, 30.61], [-3.65, 9.69, 28.75], [-4.21, 12.84, 28.54], [-5.93, 8.45, 27.92], [-4.94, 11.0, 26.8], [-6.66, 6.61, 26.18], [-7.22, 9.76, 25.96], [-5.05, 10.79, 24.09], [-6.4, 7.17, 23.82], [-7.34, 9.51, 23.23], [-3.12, 10.97, 22.11], [-7.98, 7.62, 21.12], [-5.38, 9.74, 21.48], [-8.63, 10.79, 33.44], [-5.95, 12.9, 33.27], [-6.92, 15.21, 32.54], [-6.72, 11.04, 31.48], [-7.66, 13.38, 30.84], [-9.0, 9.8, 30.61], [-6.83, 10.81, 28.75], [-7.39, 13.97, 28.54], [-9.11, 9.58, 27.92], [-8.12, 12.13, 26.8], [-5.86, 13.35, 26.18], [-10.4, 10.89, 25.94], [-8.25, 11.89, 24.03], [-5.64, 13.92, 23.81], [-10.52, 10.64, 23.17], [-6.32, 12.08, 22.11], [-7.29, 14.35, 21.09], [-8.61, 10.83, 21.31]], "largest_force_eV_per_A": 0.047}, "notes_on_the_results": {"warnings": ["TaAs₂ has few states at its Fermi level, which its faces, strain or doping can therefore move, and it's calculated without spin–orbit coupling."]}, "run_times": ["structure search with the learned potential PET-MAD and D3 (190 atoms): 285 s on 16 vCPUs (Intel Xeon).", "r²SCAN+rVV10 relaxation of a slab in our DFT code, 5 runs (90 to 190 atoms): 140 to 2,929 s each on 16 vCPUs (Intel Xeon).", "r²SCAN+rVV10 single point of a slab in our DFT code, 2 runs (190 atoms): 520 to 659 s each on 60 vCPUs (AMD EPYC, Intel Xeon).", "r²SCAN+rVV10 single point of a slab in our DFT code, 3 runs (90 to 100 atoms): 188 to 328 s each on 16 vCPUs (Intel Xeon)."]}